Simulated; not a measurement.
{"formula": "AgCuZnSnTe4", "space_group": "I-4", "property": "point defect", "of": {"defect": "Sn vacancy"}, "method": {"name": "r²SCAN+rVV10 supercell at one k-point, searched from several starting structures in PBEsol, corrected for its size, and set against HSE06's band edges", "program": "VASP 6.6.1, with our DFT code for the band edges and the permittivity, and pydefect 0.10.1 for the correction", "known_error": "This sort of defect wasn't checked systematically, but donors' levels deeper than 0.1 eV were 0.4 eV from measured ones on average, and anion vacancies' 0.6 eV; formation energies were 0.5 eV off for Schottky and Frenkel pairs, nearly all in halides, and a like calculation of neutral oxygen vacancies was 0.8 eV off; those tests had no host whose gap r²SCAN closes."}, "notes": ["Charges from +2 to −4 were calculated, in a supercell of 48 atoms whose images lie 11.6 Å apart. There, at one mean-value k-point, away from Γ, VASP relaxed 29 defect structures with PBEsol, and then, with r²SCAN+rVV10, the best at each charge that the defect held. A relaxation stops, often at its first step in the second functional, once it is predicted to gain under 4 meV more in the first or 8 meV in the second, and that gain is counted. One that runs out of steps may have up to 50 meV left. The size correction (after Kumagai and Oba) uses a static permittivity of 10.8 to 11.4 by axis, from our DFT code's perturbation theory with r²SCAN. That functional gives this crystal next to no gap, so the permittivity is a rough one, from a coarse k-mesh that avoids the points of high symmetry, and with the response to a field in HSE06.", "The remaining notes are on the crystal's structure and ground state.", "r²SCAN+rVV10 puts Cu's and Ag's filled d levels too high, so such a compound's gap is typically 0.6 to 1.1 eV too narrow, and can close."], "caution": "Some of these results are doubtful; see the notes after them.", "values": {"host_band_gap_eV": 0.44, "stable_charges": null, "transition_levels": [{"charges": "+2/+1", "above_valence_band_eV": 0.08, "below_conduction_band_eV": 0.36}, {"charges": "+1/0", "above_valence_band_eV": null, "below_conduction_band_eV": null}], "formation_energy_with_fermi_level_at_valence_band_top_eV": {"+2": 2.02, "+1": 2.1, "0": null}, "formation_energy_with_fermi_level_in_mid_gap_eV": 2.32, "growth_for_these_energies": {"favours_the_defect": "most", "chemical_potentials_from_elements_at_0_K_eV": {"Sn": -0.71}, "in_equilibrium_with": ["the phases into which the crystal would decompose, in its place", "elemental Te", "solid Ag₂Te from the Materials Project", "solid AgSnTe₂ (structure by analogy)"]}, "unpaired_electrons": {"+2": 0, "+1": 1}}, "structure": {"cell": {"a": 6.198, "c": 12.423}, "sites": [["Ag", "2a", 0, 0, 0], ["Cu", "2b", 0, 0, 0.5], ["Zn", "2c", 0, 0.5, 0.25], ["Sn", "2d", 0, 0.5, 0.75], ["Te", "8g", 0.2263, 0.2468, 0.3807]], "relaxed_in": "r²SCAN+rVV10", "starting_structure": "a calculated one from the Open Quantum Materials Database"}, "ground_state": {"method": "r²SCAN+rVV10", "program": "our DFT code", "energy_above_hull_meV_per_atom": 26, "magnetic_order": "none"}, "notes_on_the_results": {"notes": ["Aligned by the mean electrostatic potential, HSE06's valence-band top lies 0.34 eV below r²SCAN+rVV10's, and its conduction-band bottom 0.12 eV above r²SCAN+rVV10's, whose bands overlap by 0.03 eV with the supercell's settings. Since its bands meet or nearly do, r²SCAN+rVV10's edges needn't be the same states as HSE06's, so whatever rests on them is rough. Spin–orbit coupling is left out, and may narrow that gap by up to a few tenths of an eV. Unless it is said below, a deep level stays put while those edges move, so its depth changes by that edge's shift.", "The level (+1/0) isn't given: a further electron may well be held like the one before it, but this method can't show how deeply.", "At a charge of −3, with one unpaired electron and 45% of the atoms' spin on three Te and one Cu, its 4 nearest Te (at first 2.80 Å away) move about 0.3 Å inwards. At a charge of +1, with one unpaired electron and 73% of the atoms' spin on four Te, one Te atom nearby moves 2.9 Å, into the empty site, and then has 3 Te at 2.86 to 2.95 Å. At a charge of +2, one Te atom nearby moves 2.6 Å, into the empty site, and then has 3 Te at 2.81 to 2.86 Å.", "These energies put the crystal 26 meV per atom above its competing phases of other formulas, which is within the functional's error, so it is taken as level with them, which narrows the chemical potentials' range or fixes them.", "At a charge of −2 or above, the vacancy's holes can bond the anions around it in many ways. So further starting structures brought those anions together, or moved one towards the empty site. The most promising new structures, if any, were also relaxed in r²SCAN+rVV10, and count where it finds them clearly lower. A still lower one isn't ruled out. That near the valence-band top, and at so high a charge, (+2/+1) may not lie in the gap at all, given the error of the correction for the cell's size. Not every starting structure settled in the search for a distortion that traps an electron at a charge of +2, so a lower state at a charge of +1 may have been missed.", "These further numbers aren't settled. By r²SCAN+rVV10's own states, at +2, +1, 0, −1, −2, −3 and −4, (+1/−3) lies 0.07 eV below the conduction-band bottom, and (+1/0) lies 0.02 eV inside the conduction band. At a charge of +1 the search for a trapped electron found one that is bound by 0.41 eV, but only 19% of it lies on its leading atom.", "The closed shell at a charge of −4 didn't come out stable, but may be, since in r²SCAN the size correction and the valence-band top's move to HSE06's come to over two thirds of its level's height. Whether a charge more negative than 0 is stable isn't known, since that turns on an energy that this method can't give.", "These numbers aren't settled, and are only for information. The charges that came out stable are +2, +1 and −3. With the Fermi level at the valence-band top, the formation energy came out at 2.53 eV or less at a charge of 0, 3.21 eV at −1, 3.43 eV at −2, 3.58 eV at −3 and 4.81 eV at −4. A bound isn't a run's energy, but that of the next charge with a weakly bound carrier added. Counted from the valence-band top, the runs put the level (+1/−3) at 0.37 eV.", "The level (+2/+1) lies inside r²SCAN's own valence band, and would leave the gap if it moved with that edge to HSE06's. At a charge of +1 and +2 it has in effect become Te on Sn's site beside a vacancy of Te. No barrier to that change was calculated, so a plain vacancy may persist, with other levels. Only the nearest neighbours are listed, so longer bonds may be left out."]}, "run_times": {"this_property": ["Our DFT code, r²SCAN single point, 2 runs (8 atoms): 9 s (36 k-points) and 49 s (432 k-points) on 4 vCPUs (Intel Xeon).", "Our DFT code, r²SCAN single point with band energies, 3 runs (8 atoms): from 30 s (75 k-points, bands at 4 k-points) to 54 s (200 k-points, bands at 143 k-points) on 4 vCPUs, summing to 1.9 min.", "Our DFT code, r²SCAN single point with band energies (8 atoms, 200 k-points, bands at 476 k-points): 4 s on one H100 GPU.", "Our DFT code, HSE06 single point with band energies, 2 runs (8 atoms, 75 k-points): 65 s (bands at 3 k-points) and 1.9 min (bands at 2 k-points) on 16 vCPUs (AMD EPYC).", "Our DFT code, HSE06 single point (8 atoms, 75 k-points): 60 s on 16 vCPUs (Intel Xeon 6975P-C).", "Our DFT code, r²SCAN DFPT permittivity and Born charges with their ground state, stopped by an error (8 atoms, 32 k-points): 16 s on 16 vCPUs (AMD EPYC).", "Our DFT code, HSE06 DFPT permittivity and Born charges with their ground state (8 atoms, 32 k-points): 26 min on 16 vCPUs (Intel Xeon 6975P-C).", "Our DFT code, r²SCAN DFPT Γ-point phonons with their ground state (8 atoms, 32 k-points): 63 min on 4 vCPUs (Intel Xeon 6975P-C).", "pydefect, finite-size charge corrections, 32 runs: 2 to 4 s each on 4 vCPUs, summing to 79 s.", "Its runs, timed or not, include those on the perfect crystal, and any on an element, but not those behind its hull of competing phases."]}}